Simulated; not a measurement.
{"formula": "MnV2O4", "space_group": "P2_1/c", "property": "refractive index and optical absorption", "method": {"name": "r²SCAN+U by independent particles, moved to HSE06's gap, without excitons, local fields, phonons or spin–orbit coupling", "program": "dft", "known_error": "We have no test on magnets, and in our tests on 54 other crystals with direct gaps over 1.2 eV, it missed the refractive index measured below the gap by 3% on average."}, "notes": ["The onsets share the error of HSE06's gap. In our tests on 44 magnetic insulators of 3d metals, HSE06 missed the measured gap, mostly an edge of absorption, by 0.7 eV on average, and was usually too wide.", "The remaining notes are on the crystal's structure and ground state.", "In our tests on oxides, the gap in r²SCAN with a U missed measured ones by 0.5 eV on average, and was about as often too wide as too narrow.", "r²SCAN+U can choose the wrong magnetic order, or give one to a crystal that really has none.", "With a U, an order of the d orbitals can distort a crystal far more than it really does."], "caution": "Some of these results are doubtful; see the notes after them.", "values": {"refractive_index_at_long_wavelengths": 2.25, "electronic_permittivity": 5.07, "refractive_index_at_589_nm": 2.36, "refractive_index_at_589_nm_by_polarisation": {"at 30° from a": 2.28, "along b": 2.35, "at 16° from c": 2.45}, "birefringence_at_long_wavelengths": 0.13, "birefringence_at_589_nm": 0.176, "abbe_number": null, "onset_of_direct_absorption_at_1_per_μm_eV": 2.71, "onset_above_band_gap_eV": 0.14, "onset_of_direct_absorption_at_10_per_μm_eV": 2.94, "direct_absorption_at_589_nm_per_μm": 0, "efficiency_of_an_ideal_solar_cell_0.5_μm_thick_by_direct_absorption_percent": 8.0}, "structure": {"cell": {"a": 2.944, "b": 9.126, "c": 10.82, "beta": 104.11}, "sites": [["Mn", "4e", 0.1141, 0.2469, 0.3505], ["V", "4e", 0.1471, 0.5625, 0.3831], ["V", "4e", 0.3547, 0.0887, 0.6035], ["O", "4e", 0.0233, 0.5348, 0.7807], ["O", "4e", 0.2941, 0.6185, 0.0342], ["O", "4e", 0.3049, 0.5899, 0.5706], ["O", "4e", 0.4239, 0.2056, 0.1713]], "relaxed_in": "r²SCAN+U (U = 1.7 eV on Mn and 1 eV on V)", "starting_structure": "a calculated one from the Materials Project"}, "ground_state": {"method": "r²SCAN+U", "program": "dft", "energy_above_hull_meV_per_atom": 67, "magnetic_order": "antiferromagnetic"}, "notes_on_the_results": {"notes": ["Every transition is moved up by 1.47 eV, which makes the least direct gap 2.71 eV, as in HSE06. The band gap in HSE06 is 2.57 eV, and without phonons nothing is absorbed between the two.", "The transition across r²SCAN+U's least direct gap is weak: its Kane energy 2|p|²/m is 0.03 eV, as a mean over polarisations. Several states lie at each end, and the Kane energy is summed over those at one end. No transition at that point up to 3.0 eV higher has a mean Kane energy of 1 eV.", "The polarisations' onsets lie close together: their spread, from where one reaches 1 per μm to where all do, is 0.06 eV.", "Up to 10 eV, the mean ε₂, smoothed by 0.1 eV, has peaks of 1.6 at 3.0 eV, 4.4 at 5.9 eV and 6.4 at 8.6 eV.", "The mean index rises by 0.1452 from 656 to 486 nm, for an Abbe number of 9.4, which doesn't count, since the crystal absorbs at or near those wavelengths.", "Sunlight (AM1.5G) offers 5.4 mA/cm² above the band gap of 2.57 eV, of which a film 500 nm thick on a mirror, with no reflection at its front, absorbs 3.8 by direct transitions. With only the radiative loss of a perfect absorber with that gap, a film's efficiency would be 8.0%. That is as uncertain as the absorption near the edge.", "The shift exceeds the gap that it corrects, so the strength of the absorption near the edge is uncertain. Where that absorption is strong, the index is uncertain too, even at long wavelengths. In a magnet one shift for all transitions is crude, and those within an ion's own shell, which colour many such crystals, are missing.", "The remaining notes are on the crystal's structure and ground state.", "The crystal's relaxation began in space group Pnma with 28 atoms in the primitive cell, and didn't keep that symmetry.", "The crystal lies 67 meV per atom above another structure of this formula, one from the Materials Project in space group I4_1/a."]}, "run_times": {"this_property": ["HSE06 single point with band energies (56 atoms, 16 k-points, bands at 6 k-points, spin-polarised): 3.1 min on 32 vCPUs (Intel Xeon).", "r²SCAN+U single point with independent-particle optics (56 atoms, 80 k-points, 40-point k-mesh for the optics, 516 bands, k·p interpolation between the k-points, spin-polarised): 8.1 min on 16 vCPUs (Intel Xeon).", "r²SCAN+U single point with independent-particle optics (56 atoms, 80 k-points, 1 k-point for the optics, 187 empty bands, spin-polarised): 10 min on 16 vCPUs (Intel Xeon).", "Together these used 6.5 vCPU-hours."]}}